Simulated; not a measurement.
{"formula": "CaLaAgTeSe2", "space_group": "Cmcm", "property": "orbital make-up of the electronic states", "method": {"name": "r²SCAN+rVV10, with Löwdin's projections of the states", "program": "our DFT code", "known_error": "In our tests on 61 crystals, our DFT code and VASP agreed within 0.05 eV on a centre and 1 point on a share nine times in ten, but another choice of orbitals often changes a share by 10 to 60% of itself, and typically moves a centre by 0.1 eV, or by 0.3 for an early metal's d and 0.7 for a metal's p."}, "notes": ["Our DFT code projects the states on free atoms' orbitals, made orthogonal by Löwdin's method, and our own script averages over energy, so counts and shares are approximate.", "A shell's centre is the mean energy of the middle 80% of its filled states, over all its element's atoms, and its marks are the means around their 10% and 90% points. Its count includes its share of the bonds, so a formally empty shell has one too.", "Energies are from the valence-band top, and states are counted down to −12 eV, or −17 for La 5d, Te 5s, Te 5p and Se 4p. A shell may have gaps between its marks, so its centre is a mean and needn't be a level. Weight in a distant band can pull a mark far out, and the centre too.", "The shares of the highest filled and the lowest empty state are means over any states that are degenerate with them. Those within 0.3 eV can differ, since a flatter band nearby can outweigh that state.", "The rest of the states lies in shells that aren't named, such as most elements' outer s, or in no orbital, as between the atoms. Most metals' empty p shells aren't projected on, so their neighbours' counts and shares take in part of that weight.", "The empty d shell of Ca is projected on for the shares, and not for the counts.", "The d shells of Ca and La are wide enough to take in part of the neighbours' states, so their weight in the filled states can be too high.", "The f shell of La is empty in the free atom, so its count is mixed in from other states, and its weight in the filled states depends much on the projection.", "r²SCAN puts the empty f levels of La too low, so their share of the lowest empty states can be too high.", "These states are calculated without spin–orbit coupling, which would split Se 4p and Te 5p.", "The remaining notes are on the crystal's structure and ground state.", "r²SCAN+rVV10 puts Cu's and Ag's filled d levels too high, so such a compound's gap is typically 0.6 to 1.1 eV too narrow, and can close."], "structure": {"cell": {"a": 4.207, "b": 14.008, "c": 11.598}, "sites": [["Ag", "4c", 0, 0.4822, 0.25], ["Ca", "4c", 0, 0.783, 0.25], ["La", "4a", 0, 0, 0], ["Te", "4c", 0, 0.1115, 0.25], ["Se", "8f", 0, 0.3603, 0.0781]], "relaxed_in": "r²SCAN+rVV10", "starting_structure": "a calculated one from the Open Quantum Materials Database"}, "values": {"filled_shells": {"Ag 4d": {"electrons_per_atom": 9.8, "centre_eV": -4.29, "lower_mark_eV": -4.7, "upper_mark_eV": -2.2}, "La 5d": {"electrons_per_atom": 1.9, "centre_eV": null, "lower_mark_eV": null, "upper_mark_eV": -1.1}, "La 4f": {"electrons_per_atom": 0.2, "centre_eV": -1.37, "lower_mark_eV": -3.3, "upper_mark_eV": -0.5}, "Te 5s": {"electrons_per_atom": 1.8, "centre_eV": -10.71, "lower_mark_eV": -10.9, "upper_mark_eV": -8.7}, "Te 5p": {"electrons_per_atom": 4.9, "centre_eV": -2.11, "lower_mark_eV": -4.5, "upper_mark_eV": -0.6}, "Se 4p": {"electrons_per_atom": 4.9, "centre_eV": -2.28, "lower_mark_eV": -4.2, "upper_mark_eV": -1.0}}, "shares_within_0.3_eV_of_the_valence_band_top_percent": {"Te 5p": 57, "Se 4p": 18, "Ag 4d": 12, "Ca 3d": 5, "La 4f": 3, "La 5d": 2, "the rest": 2}, "shares_within_0.3_eV_of_the_conduction_band_bottom_percent": {"La 5d": 60, "Ca 3d": 22, "Se 4p": 6, "La 4f": 3, "Ag 4d": 2, "Te 5p": 1, "the rest": 6}, "shares_of_the_highest_filled_state_percent": {"Te 5p": 69, "Ag 4d": 13, "Se 4p": 8, "Ca 3d": 6, "La 4f": 3, "the rest": 1}, "shares_of_the_lowest_empty_state_percent": {"La 5d": 60, "Ca 3d": 25, "Se 4p": 4, "Ag 4d": 2, "La 4f": 1, "the rest": 7}}, "ground_state": {"method": "r²SCAN+rVV10", "program": "our DFT code", "energy_above_hull_meV_per_atom": 122, "magnetic_order": "none"}, "notes_on_the_results": {"notes": ["Part of La 5d lies far down, among the s bands, which pull its lower mark down to −10.2 eV, and can pull its centre too, which comes out at −3.01 eV, so neither is given as a value."]}, "run_times": {"this_property": ["Our DFT code, r²SCAN+rVV10 single point with density of states, 2 runs (12 atoms, 108 k-points, 980-point k-mesh for the density of states): 44 to 58 s each on 16 vCPUs (AMD EPYC).", "Of these, the runs added for the analysis of the shells (methods run: r²SCAN+rVV10) used 15 vCPU-minutes.", "Of these, the runs added for the analysis of the band edges (methods run: r²SCAN+rVV10) used 12 vCPU-minutes.", "A calculation may also rest on runs that weren't added for it."]}}